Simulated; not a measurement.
{"formula": "BaAuAl6", "space_group": "P4/mmm", "property": "orbital make-up of the electronic states", "method": {"name": "r²SCAN, with Löwdin's projections of the states", "program": "our DFT code", "known_error": "In our tests on 61 crystals, our DFT code and VASP agreed within 0.05 eV on a centre and 1 point on a share nine times in ten, but another choice of orbitals often changes a share by 10 to 60% of itself, and typically moves a centre by 0.1 eV, or by 0.3 for an early metal's d and 0.7 for a metal's p."}, "notes": ["Our DFT code projects the states on free atoms' orbitals, made orthogonal by Löwdin's method, and our own script averages over energy, so counts and shares are approximate.", "A shell's centre is the mean energy of the middle 80% of its filled states, over all its element's atoms, and its marks are the means around their 10% and 90% points. Its count includes its share of the bonds, so a formally empty shell has one too.", "Energies are from the Fermi level, and states are counted down to −12 eV, or −17 for Ba 5p and Al 3p. A shell may have gaps between its marks, so its centre is a mean and needn't be a level. Weight in a distant band can pull a mark far out, and the centre too.", "Densities of states are of both spins, and are converged to about 5%, except beside narrow peaks and in dips. Those at the Fermi level are averaged over about 0.1 eV, so beside a steep edge they take in its tail.", "The rest of the states lies in shells that aren't named, such as most elements' outer s, or in no orbital, as between the atoms. Most metals' empty p shells aren't projected on, so their neighbours' counts and shares take in part of that weight.", "The empty d shell of Ba is projected on for the shares, and not for the counts.", "The d shell of Ba is wide enough to take in part of the neighbours' states, so its weight at the Fermi level can be too high.", "These states are calculated without spin–orbit coupling, which would split Au 5d and Ba 5p."], "structure": {"cell": {"a": 4.458, "c": 8.521}, "sites": [["Ba", "1a", 0, 0, 0], ["Au", "1b", 0, 0, 0.5], ["Al", "2h", 0.5, 0.5, 0.1559], ["Al", "4i", 0, 0.5, 0.3327]], "relaxed_in": "r²SCAN", "starting_structure": "a calculated one from the Open Quantum Materials Database"}, "values": {"filled_shells": {"Ba 5p": {"electrons_per_atom": 5.9, "centre_eV": -13.49, "lower_mark_eV": -13.7, "upper_mark_eV": -11.8}, "Au 5d": {"electrons_per_atom": 9.5, "centre_eV": -6.29, "lower_mark_eV": -7.3, "upper_mark_eV": -4.9}, "Al 3p": {"electrons_per_atom": 2.3, "centre_eV": -3.25, "lower_mark_eV": -7.7, "upper_mark_eV": -0.8}}, "states_at_the_fermi_level_per_eV_per_atom": 0.25, "mean_states_per_eV_per_atom_in_ranges_from_the_fermi_level": {"−1.5 to 0 eV": 0.35, "−0.3 to 0 eV": 0.25, "0 to 0.3 eV": 0.24, "0 to 1.5 eV": 0.3}, "shares_at_the_fermi_level_percent": {"Al 3p": 64, "Ba 5d": 13, "Au 5d": 2, "the rest": 22}, "states_at_the_fermi_level_per_eV_per_atom_of_its_element": {"Ba 5d": 0.25, "Au 5d": 0.032, "Al 3p": 0.21}}, "ground_state": {"method": "r²SCAN", "program": "our DFT code", "energy_above_hull_meV_per_atom": 8, "magnetic_order": "none"}, "notes_on_the_results": {"notes": ["Within 1.5 eV of the Fermi level the density of states, per eV and atom and averaged over about 0.1 eV, is highest (0.56) at +1.45 eV. Within 1.5 eV of the Fermi level it is lowest (0.18) at +0.40 eV."]}, "run_times": {"this_property": ["Our DFT code, r²SCAN single point with density of states, 2 runs (8 atoms, 256 k-points, 1,800-point k-mesh for the density of states): 11 to 12 s each on 16 vCPUs (AMD EPYC).", "Of these, the runs added for the analysis of the shells (methods run: r²SCAN) used 2.9 vCPU-minutes.", "Of these, the runs added for the analysis of the Fermi level (methods run: r²SCAN) used 3.2 vCPU-minutes.", "A calculation may also rest on runs that weren't added for it."]}}